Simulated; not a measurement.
{"formula": "Zn4Si2O7(OH)2·H2O", "space_group": "Imm2", "property": "spin–orbit splittings at the band edges", "method": {"name": "r²SCAN with spin–orbit coupling", "program": "dft", "known_error": "In our tests on 11 semiconductors with no atom heavier than tellurium, r²SCAN's split-off energies were typically 5% under the measured ones (in Carrier and Wei, arXiv:cond-mat/0403409), while its gaps are usually too narrow, and its spin splittings have had only one test against measurement (Sakano et al., arXiv:1205.3005)."}, "notes": ["The bands, and so the gap, were made self-consistent with spin–orbit coupling, with no atom moved.", "Coordinates of k are in the reciprocal axes of the conventional cell.", "The remaining notes are on the crystal's structure and ground state.", "The gap in r²SCAN is typically 20 to 30% too narrow, by our tests."], "values": {"r²SCAN_gap_without_the_coupling_eV": 3.84, "r²SCAN_gap_with_the_coupling_eV": 3.84, "valence_top_at": "near k = (0, 0, 0.6)", "conduction_bottom_at": "Γ", "valence_spin_splitting_meV": 0, "conduction_spin_splitting_meV": 0, "conduction_spin_splitting_coefficient_α_eV_Å": "under 0.05"}, "structure": {"cell": {"a": 8.423, "b": 10.719, "c": 5.089}, "sites": [["Zn", "8e", 0.2029, 0.1623, 0], ["H", "4c", 0.3778, 0, 0.1736], ["H", "4c", 0.411, 0, 0.6481], ["Si", "4d", 0, 0.1465, 0.507], ["O", "2a", 0, 0, 0.5937], ["O", "2b", 0, 0.5, 0.0269], ["O", "4c", 0.3042, 0, 0.0276], ["O", "4d", 0, 0.165, 0.191], ["O", "8e", 0.1599, 0.2061, 0.6343]], "relaxed_in": "r²SCAN", "starting_structure": "a measured one from the Crystallography Open Database"}, "ground_state": {"method": "r²SCAN", "program": "dft", "energy_above_hull_meV_per_atom": 14, "magnetic_order": "none"}, "notes_on_the_results": {"notes": ["Without the coupling, neither edge is a threefold level that lies clear of the other bands, so no split-off energy is given.", "Spins at the valence edge: the band's two branches lie within 1 meV of each other. The edge is a valley away from the k-points at which time reversal makes them meet, so it has no linear coefficient.", "Spins at the conduction edge: the band's two branches lie within 1 meV of each other. Near Γ they have no splitting that is linear in k, or one with a coefficient under 0.05 eV Å."]}, "run_times": {"this_property": ["r²SCAN+SOC single point with band energies (20 atoms, 45 k-points, with a search for the band edges over many further k-points): 39 s on 16 vCPUs (AMD EPYC)."]}}